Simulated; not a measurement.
{"formula": "NaGaO2", "space_group": "Pna2_1", "property": "Seebeck coefficient against doping and temperature", "of": {"carriers": "electrons"}, "method": {"name": "Boltzmann equation at a constant relaxation time, on HSE06's bands with spin–orbit coupling, as our own script fitted them to its levels and r²SCAN's", "program": "The DFT code and BoltzTraP2 26.3.1", "known_error": "In our only tests with gaps over 1 eV in r²SCAN, on three oxides and TiCoSb, whose gaps reach 2.2 eV, it fell short of all 14 measured coefficients, typically by a third."}, "notes": ["BoltzTraP2 interpolated the bands from 112 k-points that symmetry leaves distinct, and misses further points near the edges by about 3 meV.", "Each mass is that of one parabolic band with as many electrons and the same conductivity or Seebeck coefficient.", "The values without an axis are for grains of all orientations side by side.", "While one sign of carrier conducts, the coefficient depends on how the relaxation time changes with energy, and not on its length. The second set of values has scattering in proportion to the density of states, which in doped crystals missed measurements by more, nearly always falling short, and sometimes had the wrong sign.", "The highest power factor is sought among the dopings of 10¹⁷ to 10²¹ per cm³ that give the coefficient the carriers' own sign, and leave the Fermi level within 0.5 eV of the gap.", "Doping only moves the Fermi level in the static crystal's bands, which is crude at 10²¹ per cm³. Phonon drag and polarons are left out, and whether the crystal can be so doped or so heated isn't calculated.", "The remaining notes are on the crystal's structure and ground state.", "The gap in r²SCAN is typically 20 to 30% too narrow, by our tests."], "caution": "Some of these results are doubtful; see the notes after them.", "structure": {"cell": {"a": 5.516, "b": 7.189, "c": 5.284}, "sites": [["Na", "4a", 0.0673, 0.1225, 0], ["Ga", "4a", 0.0639, 0.6262, 0.0159], ["O", "4a", 0.0398, 0.5888, 0.3617], ["O", "4a", 0.1124, 0.1632, 0.4353]], "relaxed_in": "r²SCAN", "starting_structure": "a measured one from the Crystallography Open Database"}, "values": {"net_doping_per_cm3": [1e+18, 1e+19, 1e+20, 1e+21], "seebeck_coefficient_microvolt_per_K": {"300 K": [-368, -181, -53, null], "600 K": [-458, -264, -100, null], "900 K": [-511, -315, -138, null]}, "seebeck_coefficient_with_scattering_by_density_of_states_microvolt_per_K": {"300 K": [-319, -141, -32, null], "600 K": [-410, -218, -67, null], "900 K": [-462, -267, -97, null]}, "seebeck_coefficient_by_axis_microvolt_per_K": {"a": {"300 K": [-368, -181, -53, null], "600 K": [-458, -264, -99, null], "900 K": [-511, -315, -138, null]}, "b": {"300 K": [-368, -181, -53, null], "600 K": [-458, -264, -100, null], "900 K": [-512, -316, -138, null]}, "c": {"300 K": [-368, -181, -53, null], "600 K": [-458, -264, -99, null], "900 K": [-511, -315, -137, null]}}, "conductivity_over_relaxation_time_1e18_per_ohm_m_s": {"300 K": [0.074, 0.73, 7.0, null], "600 K": [0.072, 0.72, 6.9, null], "900 K": [0.07, 0.7, 6.8, null]}, "conductivity_over_relaxation_time_by_axis_1e18_per_ohm_m_s": {"a": {"300 K": [0.076, 0.75, 7.2, null], "600 K": [0.074, 0.74, 7.1, null], "900 K": [0.072, 0.72, 7.0, null]}, "b": {"300 K": [0.071, 0.71, 6.8, null], "600 K": [0.07, 0.7, 6.7, null], "900 K": [0.068, 0.68, 6.6, null]}, "c": {"300 K": [0.073, 0.73, 6.9, null], "600 K": [0.072, 0.71, 6.8, null], "900 K": [0.07, 0.7, 6.7, null]}}, "fermi_level_above_the_conduction_band_bottom_eV": {"300 K": [-0.04, 0.03, 0.2, null], "600 K": [-0.15, -0.02, 0.19, null], "900 K": [-0.27, -0.08, 0.17, null]}, "conductivity_mass_in_electron_masses": {"300 K": [0.38, 0.39, 0.4, null], "600 K": [0.39, 0.39, 0.41, null], "900 K": [0.4, 0.4, 0.42, null]}, "seebeck_mass_in_electron_masses": {"300 K": [0.38, 0.38, 0.38, null], "600 K": [0.38, 0.38, 0.39, null], "900 K": [0.38, 0.38, 0.39, null]}, "highest_power_factor_over_relaxation_time_1e10_W_per_m_K2_s": {"300 K": 2.6, "600 K": 7.1, "900 K": 13}, "doping_at_that_power_factor_per_cm3": {"300 K": 2e+19, "600 K": 6e+19, "900 K": 1e+20}, "seebeck_coefficient_at_that_power_factor_microvolt_per_K": {"300 K": -130, "600 K": -132, "900 K": -135}, "gap_of_these_bands_eV": 4.65}, "ground_state": {"method": "r²SCAN", "program": "dft", "energy_above_hull_meV_per_atom": 0, "magnetic_order": "none"}, "notes_on_the_results": {"notes": ["The bands are r²SCAN's, corrected by a fit to HSE06's own levels at 40 k-points. Near the edges the fit misses a point that is left out of it by about 5 meV, on average.", "The bands have a gap of 4.65 eV, against a gap of 3.56 eV in r²SCAN with spin–orbit coupling.", "Within 0.3 eV of their bottom, the conduction bands have minima at Γ (one valley).", "A null Seebeck coefficient at one doping is where the Fermi level would lie over 0.5 eV beyond the gap, which wasn't calculated."]}, "run_times": {"this_property": ["r²SCAN+SOC single point with band energies, 4 runs (16 atoms, 48 k-points): from 6 s (bands at 10 k-points) to 45 s (bands at 29 k-points) on 16 vCPUs, summing to 1.7 min.", "Gaussian-process model of a hybrid's correction to the bands, 3 runs: 1 s each on 4 vCPUs (AMD EPYC), summing to 3 s.", "HSE06+SOC single point with band energies, 2 runs (16 atoms, 24 k-points, light settings): 3.2 min (bands at 12 k-points) and 8.5 min (bands at 18 k-points) on 16 vCPUs (Intel Xeon).", "BoltzTraP2, band interpolation and Boltzmann transport (16 atoms, 26 bands, 112 irreducible k-points): 7 s on 4 vCPUs (AMD EPYC).", "BoltzTraP2, band interpolation and search for valleys (16 atoms, 26 bands, 112 irreducible k-points): 2 s on 4 vCPUs (AMD EPYC).", "Together these used 3.6 vCPU-hours."]}}